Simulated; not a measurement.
{"formula": "Cs2CaGeCl6", "space_group": "Fm-3m", "property": "spin–orbit splittings at the band edges", "method": {"name": "r²SCAN with spin–orbit coupling", "program": "dft", "known_error": "In our tests on 11 semiconductors with no atom heavier than tellurium, r²SCAN's split-off energies were typically 5% under the measured ones (in Carrier and Wei, arXiv:cond-mat/0403409), while its gaps are usually too narrow, and its spin splittings have had only one test against measurement (Sakano et al., arXiv:1205.3005)."}, "notes": ["The bands, and so the gap, were made self-consistent with spin–orbit coupling, with no atom moved.", "The crystal has an inversion, which with time reversal keeps every level twofold, so no band's spins are split.", "The remaining notes are on the crystal's structure and ground state.", "The gap of a halide in r²SCAN+rVV10 is typically 25 to 35% too narrow, by our tests."], "structure": {"cell": {"a": 10.638}, "sites": [["Cs", "8c", 0.25, 0.25, 0.25], ["Ca", "4a", 0, 0, 0], ["Ge", "4b", 0.5, 0.5, 0.5], ["Cl", "24e", 0.2525, 0, 0]], "relaxed_in": "r²SCAN+rVV10", "starting_structure": "a calculated one from the Alexandria database"}, "values": {"r²SCAN_gap_without_the_coupling_eV": 4.1, "r²SCAN_gap_with_the_coupling_eV": 4.08, "valence_top_at": "L", "conduction_bottom_at": "L", "valence_spin_splitting_meV": 0, "valence_spin_splitting_coefficient_α_eV_Å": 0, "conduction_spin_splitting_meV": 0, "conduction_spin_splitting_coefficient_α_eV_Å": 0}, "ground_state": {"method": "r²SCAN+rVV10", "program": "dft", "energy_above_hull_meV_per_atom": 30, "magnetic_order": "none"}, "notes_on_the_results": {"notes": ["Without the coupling, neither edge is a threefold level that lies clear of the other bands, so no split-off energy is given."]}, "run_times": {"this_property": ["r²SCAN single point, 2 runs (10 atoms): 5 s (3×3×3 k-mesh) and 8 s (5×5×5 k-mesh) on 4 vCPUs (Intel Xeon).", "r²SCAN single point with band energies, 2 runs (10 atoms, 3×3×3 k-mesh): 6 s (bands at 3 k-points) and 9 s (bands at 21 k-points) on 4 vCPUs (Intel Xeon).", "r²SCAN+SOC single point with band energies (10 atoms, 3×3×3 k-mesh, with a search for the band edges over many further k-points): 14 s on 16 vCPUs (Intel Xeon).", "Together these used 5.6 vCPU-minutes."]}}